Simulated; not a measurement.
{"formula": "SnS2", "space_group": "R-3m", "property": "point defect", "of": {"defect": "S on Sn's site", "site": ["Sn", "3a", 0, 0, 0]}, "method": {"name": "HSE06 supercell at one k-point, with the atoms held where r²SCAN+rVV10 left them after a search in PBEsol, and corrected for its size", "program": "VASP 6.6.1, with our DFT code for the band gap and the permittivities, and pydefect 0.10.1 for the correction", "known_error": "This sort of defect wasn't checked systematically, but donors' levels deeper than 0.1 eV were 0.3 eV from measured ones on average, and anion vacancies' 0.5 eV."}, "notes": ["Charges from +2 to 0 were calculated, in a supercell of 63 atoms whose images lie 9.7 Å apart. There, at one mean-value k-point, away from Γ, VASP relaxed eleven defect structures with PBEsol, and then, with r²SCAN+rVV10, the best at each charge that the defect held. A relaxation stops, often at its first step in the second functional, once it is predicted to gain under 4 meV more in the first or 8 meV in the second, and that gain is counted. One that runs out of steps may have up to 50 meV left. The size correction (after Kumagai and Oba) uses a static permittivity of 5.6 to 16.9 by axis. Of two sites it is on the one that is lowest at a charge of +2, by 0.03 eV in PBEsol. Its other charges were started only there, and on another site its levels may differ.", "VASP then ran HSE06 on three of the defect's structures and on the perfect cell, with the atoms held. Those are the states that were stable in r²SCAN or might become so, and the hybrid hasn't tested any other charge. The valence-band top is the perfect cell's highest level, moved by r²SCAN's step from its k-point to the true top, and the gap of 2.3 eV is HSE06's by our DFT code. These values leave out spin–orbit coupling, which hardly changes the ground state's gap.", "The remaining notes are on the crystal's structure and ground state.", "The gap in r²SCAN+rVV10 is typically 20 to 30% too narrow, by our tests."], "caution": "Some of these results are doubtful; see the notes after them.", "structure": {"cell": {"a": 3.661, "c": 53.699}, "sites": [["Sn", "3a", 0, 0, 0], ["Sn", "6c", 0, 0, 0.4445], ["S", "6c", 0, 0, 0.1385], ["S", "6c", 0, 0, 0.2494], ["S", "6c", 0, 0, 0.3606]], "relaxed_in": "r²SCAN+rVV10", "starting_structure": "a calculated one from the Materials Cloud three-dimensional crystals database, as copied in the data set Massive Atomic Diversity"}, "values": {"stable_charges": null, "transition_levels": null}, "ground_state": {"method": "r²SCAN+rVV10", "program": "our DFT code", "energy_above_hull_meV_per_atom": 0, "magnetic_order": "none"}, "notes_on_the_results": {"notes": ["Its levels in HSE06 aren't settled, since not every run finished soundly.", "Counting from the valence-band top, the study from r²SCAN+rVV10's energies, in the same gap, has (+2/0) at 0.19 eV. Not all of that study's levels are settled.", "These further numbers aren't settled. By HSE06's own states, at +1 and 0, (+1/0) lies 0.26 eV above the valence-band top."]}, "run_times": {"this_property": ["Our DFT code, r²SCAN single point, 2 runs (9 atoms): 4 s (49 k-points) and 8 s (200 k-points) on 4 vCPUs (AMD EPYC).", "Our DFT code, r²SCAN single point with band energies, 3 runs (9 atoms): from 6 s (49 k-points, bands at 28 k-points) to 8 s (49 k-points, bands at 39 k-points) on 4 vCPUs (AMD EPYC), summing to 21 s.", "Our DFT code, HSE06 single point with band energies (9 atoms, 49 k-points, bands at 2 k-points): 26 s on 16 vCPUs (AMD EPYC).", "Our DFT code, r²SCAN DFPT Γ-point phonons, permittivity and Born charges with their ground state (9 atoms, 100 k-points, further k-points of its own for the field's response): 23 s on 16 vCPUs (AMD EPYC).", "pydefect, finite-size charge corrections, 9 runs: 3 to 4 s each on 4 vCPUs, summing to 32 s.", "Its runs, timed or not, include those on the perfect crystal, and the semilocal search for the defect's structures."]}}